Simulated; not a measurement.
{"formula": "CuNiCr2O8", "space_group": "C2/m", "property": "electric field gradients and quadrupole couplings", "method": {"name": "r²SCAN+U (U = 3 eV on Cu, 2.4 eV on Ni and 1 eV on Cr)", "program": "our DFT code", "known_error": "In our tests on 74 crystals, none a known magnet or with a U, 83 quadrupole couplings lay typically 10% from the measured ones, but small ones can be far off, and in four salts with nearly degenerate d orbitals Fe's Mössbauer splittings were mostly 1.6 to 3 times too large."}, "notes": ["The gradients are for atoms at rest. Vzz is the tensor's principal value of largest size. A coupling is the size of eQVzz/h, for the isotope's tabulated quadrupole moment Q (Stone, IAEA, INDC(NDS)-0833, 2021). A site's number counts its element's sites in the structure's order.", "The gradient at Ni is less sure than the known error says. In our repeats of gradients over 0.3 × 10²¹ V/m² that passed our other checks, our DFT code's and VASP's sizes differed by over a quarter at 17 of 48 sites of Ni and 12 of 44 of Ir, against 4% of all others.", "The gradients are those of the magnetic state, whose order, uneven filling of the orbitals or slight distortion can give a site a gradient or an asymmetry that the structure's symmetry forbids. Where it makes a site's atoms differ, the largest is given. An NQR line leaves out the hyperfine field of that order, which would split it.", "The remaining notes are on the crystal's structure and ground state.", "In our tests on ten oxides and oxychlorides of divalent Cu, the gap in r²SCAN with a U missed measured ones by 0.4 eV on average, and was from 1.0 too narrow to 0.4 too wide.", "r²SCAN+U can choose the wrong magnetic order, or give one to a crystal that really has none.", "Where Cu is beyond divalent, the gap and the moments can be false: r²SCAN with a U gave both to LaCuO₃, whose films are paramagnetic metals (Wang et al., arXiv:2504.07369, 2025)."], "caution": "Some of these results are doubtful; see the notes after them.", "values": {"sites": {"Cu": {"Vzz_1e21_V_per_m2": 22.9, "asymmetry": 0.1, "Vzz_axis": "towards a neighbouring O", "isotope": "63Cu", "quadrupole_coupling_size_MHz": 122, "highest_NQR_line_MHz": 60.9}, "Ni": {"Vzz_1e21_V_per_m2": 0.46, "asymmetry": 0.78, "isotope": "61Ni", "quadrupole_coupling_size_MHz": 1.8, "highest_NQR_line_MHz": 0.987}, "Cr": {"Vzz_1e21_V_per_m2": 2.15, "asymmetry": 0.67, "isotope": "53Cr", "quadrupole_coupling_size_MHz": 7.8, "highest_NQR_line_MHz": 4.18}, "O1": {"Vzz_1e21_V_per_m2": 4.52, "asymmetry": 0.22, "isotope": "17O", "quadrupole_coupling_size_MHz": 2.8, "highest_NQR_line_MHz": 0.831}, "O2": {"Vzz_1e21_V_per_m2": 2.97, "asymmetry": 0.29, "isotope": "17O", "quadrupole_coupling_size_MHz": 1.84, "highest_NQR_line_MHz": 0.543}, "O3": {"Vzz_1e21_V_per_m2": 4.66, "asymmetry": 0.85, "isotope": "17O", "quadrupole_coupling_size_MHz": 2.89, "highest_NQR_line_MHz": 0.783}}}, "structure": {"cell": {"a": 8.132, "b": 5.486, "c": 6.332, "beta": 92.02}, "sites": [["Cu", "2a", 0, 0, 0], ["Ni", "2c", 0, 0, 0.5], ["Cr", "4i", 0.3538, 0, 0.2572], ["O", "4i", 0.2334, 0, 0.0459], ["O", "4i", 0.2436, 0, 0.4628], ["O", "8j", 0.0286, 0.2491, 0.7404]], "relaxed_in": "r²SCAN+U (U = 3 eV on Cu, 2.4 eV on Ni and 1 eV on Cr)", "starting_structure": "a calculated one, made by putting other elements into a structure from the Materials Project or the Crystallography Open Database and relaxing it with the learned potential PET-OMat"}, "ground_state": {"method": "r²SCAN+U", "program": "our DFT code", "energy_above_hull_meV_per_atom": 6, "magnetic_order": "antiferromagnetic"}, "notes_on_the_results": {"notes": ["By Löwdin's projections, Cu's d orbitals hold 9.20 electrons, and dxy + dx²−y² − (dxz + dyz)/2 − dz² is +0.70, with z along the axis of Vzz. These counts move charge from anions to cations, so they compare only between sites with like neighbours, and to about 0.03 electron. A positive imbalance makes Vzz more positive, but uneven p orbitals, which aren't counted, often outweigh it.", "Where the asymmetry is near 1, Vzz's sign and axis say little.", "The remaining notes are on the crystal's structure and ground state.", "The electrons with a U may settle in several states, and this is the lowest that a search found in this cell."]}, "run_times": {"this_property": ["Our DFT code, r²SCAN+U single point with electric field gradients (24 atoms, 144 k-points, spin-polarised): 44 s on 16 vCPUs (AMD EPYC).", "Our DFT code, r²SCAN+U single point (24 atoms, 144 k-points, spin-polarised): 52 s on 16 vCPUs (AMD EPYC).", "Together these used 26 vCPU-minutes."]}}